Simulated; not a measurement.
{"formula": "K2InPuBr6", "space_group": "P2_1/c", "property": "Bader charges", "method": {"name": "r²SCAN+U (U = 1 eV on Pu), with Bader's analysis of the density", "program": "our DFT code", "known_error": "In our tests on over 100 crystals, our DFT code's and VASP's mean charges of an element differed by 0.01 e in the median, and by about 0.3 e at most, in perchlorates, where our DFT code's match a calculation with all the electrons."}, "notes": ["A Bader charge is not an oxidation state: in a salt it's usually smaller, and in an alloy it also counts how the atoms share the space.", "Our own script averages the atoms' charges, and gives any maximum of the density on a bond between two like atoms of a non-metal or metalloid to those atoms.", "The values leave out spin–orbit coupling.", "The remaining notes are on the crystal's structure and ground state.", "r²SCAN+U can choose the wrong magnetic order, or give one to a crystal that really has none."], "caution": "The crystal's structure or ground state is in some doubt; see the notes after the results.", "structure": {"cell": {"a": 7.76, "b": 8.506, "c": 13.262, "beta": 122.26}, "sites": [["K", "4e", 0.2024, 0.09, 0.7408], ["In", "2a", 0, 0, 0], ["Pu", "2d", 0.5, 0, 0.5], ["Br", "4e", 0.1366, 0.1733, 0.4411], ["Br", "4e", 0.2613, 0.7143, 0.4211], ["Br", "4e", 0.4088, 0.0617, 0.263]], "relaxed_in": "r²SCAN+U (U = 1 eV on Pu)", "starting_structure": "a calculated one from the Alexandria database"}, "values": {"mean_charges_e": {"K": 0.87, "In": 0.75, "Pu": 1.94, "Br": -0.74}, "mean_basin_volumes_Å3": {"K": 23.3, "In": 31.9, "Pu": 21.5, "Br": 44.3}}, "ground_state": {"method": "r²SCAN+U", "program": "our DFT code", "energy_above_hull_meV_per_atom": 32, "magnetic_order": "ferromagnetic", "kind_of_order_is_decided_in_this_method": false}, "notes_on_the_results": {"notes": ["The remaining notes are on the crystal's structure and ground state.", "The ground state's moments on plutonium are the spins alone, without the orbital moments that spin–orbit coupling brings. The real moments on plutonium, and their order, may be quite different, or they may vanish.", "The magnetic order is undecided, since the lowest states are too close to rank with confidence. The spins lie 7.8 Å or more apart and hardly couple, so they would be paramagnetic at all but the lowest temperatures.", "The gap depends on the order: in r²SCAN+U and on the same k-points, another state, with opposed spins and no net moment, has a gap that is 0.16 eV wider."]}, "run_times": {"this_property": ["Our DFT code, r²SCAN+U single point with Bader charges (20 atoms, 64 k-points, spin-polarised): 1.9 min on 16 vCPUs (Intel Xeon)."]}}